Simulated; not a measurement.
{"formula": "In4GeS4", "space_group": "Pa-3", "property": "surface energy and band edges", "of": {"face": "(1 0 0)", "termination": "In, with In at 0.30 Å and 2 S at 0.51 Å beneath it as cut"}, "method": {"name": "r²SCAN on a slab, with HSE06 for the band edges that are marked so", "program": "dft", "known_error": "In our tests on ten faces, ionisation energies were on average 0.4 eV off in HSE06 and 0.8 in r²SCAN, and up to 1.1 and 1.7 too low (MgO), and seven faces' affinities 0.3 and 0.4 eV off on average, and up to 0.9 and 1.2; the surface energy is untested."}, "notes": ["Those differ slightly, which adds to the error of any difference between the runs, and can by itself fail a check.", "The band edges are the crystal's own, and leave out the face's states in the gap.", "The cut breaks 2.6 In–Ge (2.63 Å) and 2.6 In–S (2.55 Å) bonds per nm², for the two new faces together.", "The slab is bare and stoichiometric. A learned potential (PET-OMat) chose its cut and starting positions, from which r²SCAN relaxed it, with its middle held. A reconstruction may have been missed.", "The remaining notes are on the crystal's structure and ground state.", "The gap in r²SCAN is typically 20 to 30% too narrow, by our tests."], "caution": "Some of these results are doubtful; see the notes after them.", "structure": {"cell": {"a": 12.304}, "sites": [["In", "8c", 0.2237, 0.2237, 0.2237], ["In", "24d", 0.0355, 0.5603, 0.7256], ["Ge", "8c", 0.1009, 0.1009, 0.1009], ["S", "8c", 0.4234, 0.4234, 0.4234], ["S", "24d", 0.0771, 0.7464, 0.1691]], "relaxed_in": "r²SCAN", "starting_structure": "a measured one from the Crystallography Open Database", "slab": {"atoms": 144, "thickness_A": 24.6, "surface_cell": {"a": 12.3, "b": 12.3, "gamma": 90.0}}}, "values": {"surface_energy_J_per_m2": 0.6, "ionisation_energy_eV": 5.86, "electron_affinity_eV": 4.25, "ionisation_energy_hse06_eV": 6.11, "electron_affinity_hse06_eV": 4.09, "gap_at_face_eV": 1.25, "filled_surface_states_above_valence_top_eV": 0.36, "tensile_surface_stress_averaged_over_directions_N_per_m": -0.2, "outer_atoms_move_out_from_slab_middle_A": {"In": -1.01}}, "ground_state": {"method": "r²SCAN", "program": "dft", "energy_above_hull_meV_per_atom": 0, "magnetic_order": "none"}, "notes_on_the_results": {"notes": ["Relaxing forms new In–S bonds of 2.74 Å in place of severed ones.", "It moves In atoms by up to 1.1 Å, so the values are of a face that has rearranged, and may no longer end as it was cut.", "Another cut of this face gives 0.64 J/m²."]}, "run_times": {"this_property": ["The learned potential PET-OMat, first guess at the structure, which DFT may not use (72 atoms): 16 s on 4 vCPUs (AMD EPYC).", "The learned potential PET-OMat, screening and relaxations of candidate slabs, 5 runs: from 15 s (at most 128 atoms) to 10 min (at most 200 atoms, 4 faces) on 16 vCPUs, summing to 17 min.", "r²SCAN relaxation in a fixed cell, 10 runs (cell with vacuum): from 60 s (72 atoms, 4 k-points, 5 steps) to 15 min (216 atoms, 4 k-points, 10 steps) on 16 vCPUs, summing to 55 min.", "r²SCAN relaxation in a fixed cell (144 atoms, 9 k-points, cell with vacuum, 7 steps): 11 s on one H100 GPU.", "r²SCAN single point, 14 runs: from 25 s (72 atoms, 16 k-points) to 11 min (216 atoms, 16 k-points, cell with vacuum) on 16 vCPUs, summing to 46 min.", "r²SCAN single point, 4 runs (72 atoms): from 42 s (1 k-point, cell with vacuum) to 5.7 min (12 k-points) on 4 vCPUs (AMD EPYC), summing to 8.3 min.", "r²SCAN single point, 2 runs: 7 s (144 atoms, 16 k-points, cell with vacuum) and 11 s (72 atoms, 160 k-points) on one H100 GPU.", "r²SCAN single point with band energies, 7 runs: from 19 s (72 atoms, 4 k-points, bands at 1 k-point) to 15 min (216 atoms, 6 k-points, bands at 14 k-points, cell with vacuum) on 16 vCPUs, summing to 56 min.", "HSE06 single point (72 atoms, 4 k-points): 35 s on 32 vCPUs (AMD EPYC).", "HSE06 single point, 2 runs (72 atoms, 1 k-point, cell with vacuum): 5.2 to 6.6 min each on 16 vCPUs (AMD EPYC).", "HSE06 single point (144 atoms, 1 k-point, cell with vacuum): 26 min on 32 vCPUs (Intel Xeon).", "Together these used 64 vCPU-hours and 29 s of an H100.", "These runs were for 6 cuts of its faces together."]}}